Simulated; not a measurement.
{"series": "added O, on 4H-SiC(000-1), with one H on each top C atom", "what_changes": "the coverage", "about": "These values are gathered from the members' own records, and the series may have further members that aren't given here. A pair of members is compared in the methods that have both. The methods disagree on it if two put it in opposite orders, each by more than any stated margin, and it's otherwise too close to tell if one is within that margin. Signs are counted likewise. A percentage is null where the mean size is within the margin. Agreement between methods doesn't show that they're right.", "quantities": [{"quantity": "the mean energy of 1/2 O₂(g) → O(surface), in eV", "methods_and_checks": ["r²SCAN+rVV10, on the lowest structures that a search on learned potentials and DFT's relaxations found. A mean or a change counts from the starting surface. RPBE, rev-vdW-DF2 and HSE06 are single points on the r²SCAN+rVV10 structures and lattice, and of those only rev-vdW-DF2 has dispersion. The cell keeps the untreated lattice, so a modified layer can be strained. Energies have no zero-point, thermal or spin–orbit terms, and none is a barrier. Against measurements, r²SCAN+rVV10 overbound atoms on metals by a mean 12% of their bonds (28% for halogens), where RPBE erred by 5%, and its shifts of levels were off by 38%. Both missed our marks. No binding energy was checked on a semiconductor."], "members": [{"member": "1.0 per nm², or 1/12 for each (1×1) cell of the unreconstructed face", "note": "Back bonds broken in the cell: 3. Added atoms that lie beneath a neighbour: 0. Atoms other than H, N, O, S and halogens that lie over 1.2 Å from the starting places that they best match: 1 C (up to 3.4 Å; 1 lifted by over 1.5 Å, and at most 1.6). New bonds among the surface's own atoms: 1 C–C.", "r²SCAN+rVV10": -1.81, "RPBE": -1.55, "rev-vdW-DF2": -1.89, "HSE06": -1.56}, {"member": "2.0 per nm², or 1/6 for each (1×1) cell of the unreconstructed face", "note": "Back bonds broken in the cell: 3. Added atoms that lie beneath a neighbour: 0. Atoms other than H, N, O, S and halogens that lie over 1.2 Å from the starting places that they best match: 1 C (up to 3.2 Å; 1 lifted by over 1.5 Å, and at most 1.5). New bonds among the surface's own atoms: 1 C–C.", "r²SCAN+rVV10": -2.12, "RPBE": -1.7, "rev-vdW-DF2": -2.12, "HSE06": -1.97}, {"member": "6.1 per nm², or 1/2 for each (1×1) cell of the unreconstructed face", "note": "Back bonds broken in the cell: 7. Added atoms that lie beneath a neighbour: 2. Atoms other than H, N, O, S and halogens that lie over 1.2 Å from the starting places that they best match: 2 C (up to 3.3 Å; 2 lifted by over 1.5 Å, and at most 2.5) and 1 Si (up to 1.7 Å; 1 lifted by over 1.5 Å, and at most 1.5). New bonds among the surface's own atoms: 1 C–C. Its own record lists a doubt.", "r²SCAN+rVV10": -2.39, "RPBE": -2.01, "rev-vdW-DF2": -2.35, "HSE06": -2.25}, {"member": "12.2 per nm², or 1 for each (1×1) cell of the unreconstructed face", "note": "Back bonds broken in the cell: 70. Added atoms that lie beneath a neighbour: 12. Atoms other than H, N, O, S and halogens that lie over 1.2 Å from the starting places that they best match: 24 C (up to 2.1 Å) and 36 Si (up to 2.1 Å). With so many moved, another matching of the atoms could give far fewer broken and new bonds. New bonds among the surface's own atoms: 12 C–C and 46 C–Si. The added atoms have parted a group of 24 of its own atoms from the rest, so which atom came from where is unsure.", "r²SCAN+rVV10": -3.25, "RPBE": -2.62, "rev-vdW-DF2": -3.13, "HSE06": -3.03}, {"member": "24.4 per nm², or 2 for each (1×1) cell of the unreconstructed face", "note": "Back bonds broken in the cell: 36. Added atoms that lie beneath a neighbour: 18. Atoms other than H, N, O, S and halogens that lie over 1.2 Å from the starting places that they best match: 12 C (up to 5.9 Å; 12 lifted by over 1.5 Å, and at most 5.4) and 12 Si (up to 4.2 Å; 12 lifted by over 1.5 Å, and at most 3.7). With so many moved, another matching of the atoms could give far fewer broken and new bonds. New bonds among the surface's own atoms: 6 C–C. Part or all of the modified layer has lifted off, as a free sheet or ribbon of Si₁₂C₁₂O₂₄ a cell, with no bond to the slab and 2.6 Å from its nearest atom, so all the values are for that, over the surface beneath.", "r²SCAN+rVV10": -3.14, "RPBE": -2.84, "rev-vdW-DF2": -3.04, "HSE06": -3.02}], "agreement": {"margin": 0.03, "all methods": {"on_each_member's_sign": {"agree": 5, "disagree": 0}, "on_each_pair's_order": {"agree": 9, "disagree": 1}}, "RPBE against r²SCAN+rVV10": {"on_each_member's_sign": {"agree": 5, "disagree": 0}, "on_each_pair's_order": {"agree": 9, "disagree": 1}, "mean_difference": 0.398, "mean_absolute_difference_as_percent_of_the_mean_size": 15.7, "mean_absolute_difference_in_changes_between_members_as_percent_of_their_mean_size": 22.1}, "rev-vdW-DF2 against r²SCAN+rVV10": {"on_each_member's_sign": {"agree": 5, "disagree": 0}, "on_each_pair's_order": {"agree": 10, "disagree": 0}, "mean_difference": 0.036, "mean_absolute_difference_as_percent_of_the_mean_size": 2.7, "mean_absolute_difference_in_changes_between_members_as_percent_of_their_mean_size": 12.8}, "HSE06 against r²SCAN+rVV10": {"on_each_member's_sign": {"agree": 5, "disagree": 0}, "on_each_pair's_order": {"agree": 9, "disagree": 0, "too_close_to_tell": 1}, "mean_difference": 0.176, "mean_absolute_difference_as_percent_of_the_mean_size": 6.9, "mean_absolute_difference_in_changes_between_members_as_percent_of_their_mean_size": 8.7}}}, {"quantity": "the rise of the vacuum level over the slab's inside, in eV", "methods_and_checks": ["r²SCAN+rVV10, on the lowest structures that a search on learned potentials and DFT's relaxations found. A mean or a change counts from the starting surface. RPBE, rev-vdW-DF2 and HSE06 are single points on the r²SCAN+rVV10 structures and lattice, and of those only rev-vdW-DF2 has dispersion. The cell keeps the untreated lattice, so a modified layer can be strained. Energies have no zero-point, thermal or spin–orbit terms, and none is a barrier. Against measurements, r²SCAN+rVV10 overbound atoms on metals by a mean 12% of their bonds (28% for halogens), where RPBE erred by 5%, and its shifts of levels were off by 38%. Both missed our marks. No binding energy was checked on a semiconductor. A rebuilt layer's shift of levels depends on the structure that its search ended in, which all the methods share. In 76 such layers a second search moved it by a mean 22% (0.24 eV) in r²SCAN+rVV10, and by up to 2 eV, with a change of sign. It moved 78 plain overlayers' shifts by a mean 4%, and seven of those by 0.05 to 0.5 eV."], "members": [{"member": "1.0 per nm², or 1/12 for each (1×1) cell of the unreconstructed face", "r²SCAN+rVV10": 0.4, "RPBE": 0.38, "rev-vdW-DF2": 0.39, "HSE06": 0.42}, {"member": "2.0 per nm², or 1/6 for each (1×1) cell of the unreconstructed face", "r²SCAN+rVV10": 0.54, "RPBE": 0.52, "rev-vdW-DF2": 0.52, "HSE06": 0.55}, {"member": "6.1 per nm², or 1/2 for each (1×1) cell of the unreconstructed face", "note": "Its own record lists a doubt.", "r²SCAN+rVV10": 0.2, "RPBE": 0.2, "rev-vdW-DF2": 0.2, "HSE06": 0.22}, {"member": "12.2 per nm², or 1 for each (1×1) cell of the unreconstructed face", "r²SCAN+rVV10": 0.23, "RPBE": 0.23, "rev-vdW-DF2": 0.21, "HSE06": 0.23}, {"member": "24.4 per nm², or 2 for each (1×1) cell of the unreconstructed face", "r²SCAN+rVV10": 1.01, "RPBE": 0.95, "rev-vdW-DF2": 0.92, "HSE06": 0.98}], "agreement": {"margin": 0.03, "all methods": {"on_each_member's_sign": {"agree": 5, "disagree": 0}, "on_each_pair's_order": {"agree": 9, "disagree": 0, "too_close_to_tell": 1}}, "RPBE against r²SCAN+rVV10": {"on_each_member's_sign": {"agree": 5, "disagree": 0}, "on_each_pair's_order": {"agree": 9, "disagree": 0, "too_close_to_tell": 1}, "mean_difference": -0.02, "mean_absolute_difference_as_percent_of_the_mean_size": 4.2, "mean_absolute_difference_in_changes_between_members_as_percent_of_their_mean_size": 7.3}, "rev-vdW-DF2 against r²SCAN+rVV10": {"on_each_member's_sign": {"agree": 5, "disagree": 0}, "on_each_pair's_order": {"agree": 9, "disagree": 0, "too_close_to_tell": 1}, "mean_difference": -0.028, "mean_absolute_difference_as_percent_of_the_mean_size": 5.9, "mean_absolute_difference_in_changes_between_members_as_percent_of_their_mean_size": 9.8}, "HSE06 against r²SCAN+rVV10": {"on_each_member's_sign": {"agree": 5, "disagree": 0}, "on_each_pair's_order": {"agree": 9, "disagree": 0, "too_close_to_tell": 1}, "mean_difference": 0.004, "mean_absolute_difference_as_percent_of_the_mean_size": 3.4, "mean_absolute_difference_in_changes_between_members_as_percent_of_their_mean_size": 6.2}}}, {"quantity": "the energy to take off Si(g), in eV", "methods_and_checks": ["r²SCAN+rVV10. Each value is one local removal from the lowest structure that a search found, with ligands from within 5 Å. What stays behind was only relaxed, so a value is an upper bound, and can jump by several eV between members with the atom that was within reach and how well its hole heals. All the methods share those structures, so their agreement doesn't make such a jump a trend in etching. None has been checked against a measurement. RPBE, rev-vdW-DF2 and HSE06 are single points on the r²SCAN+rVV10 structures and lattice, and of those only rev-vdW-DF2 has dispersion. The cell keeps the untreated lattice, so a modified layer can be strained. Energies have no zero-point, thermal or spin–orbit terms, and none is a barrier."], "members": [{"member": "1.0 per nm², or 1/12 for each (1×1) cell of the unreconstructed face", "note": "Bonds cut: 3 C–Si and 1 Si–O. With the rest in its lowest known form it would be 7.92 eV in r²SCAN+rVV10.", "r²SCAN+rVV10": 9.09, "RPBE": 7.7, "rev-vdW-DF2": 8.41, "HSE06": 8.78}, {"member": "2.0 per nm², or 1/6 for each (1×1) cell of the unreconstructed face", "note": "Bonds cut: 3 C–Si and 2 Si–O.", "r²SCAN+rVV10": 9.51, "RPBE": 8.1, "rev-vdW-DF2": 8.93, "HSE06": 9.16}, {"member": "6.1 per nm², or 1/2 for each (1×1) cell of the unreconstructed face", "note": "Bonds cut: 1 C–Si and 3 Si–O. With the rest in its lowest known form it would be 9.46 eV in r²SCAN+rVV10. Its own record lists a doubt.", "r²SCAN+rVV10": 9.97, "RPBE": 8.63, "rev-vdW-DF2": 9.64, "HSE06": 9.71}, {"member": "12.2 per nm², or 1 for each (1×1) cell of the unreconstructed face", "note": "Bonds cut: 3 C–Si and 1 Si–O.", "r²SCAN+rVV10": 12.98, "RPBE": 11.82, "rev-vdW-DF2": 12.53, "HSE06": 12.86}, {"member": "24.4 per nm², or 2 for each (1×1) cell of the unreconstructed face", "note": "Bonds cut: 2 C–Si and 2 Si–O.", "r²SCAN+rVV10": 12.35, "RPBE": 10.91, "rev-vdW-DF2": 11.44, "HSE06": 11.9}], "agreement": {"margin": 0.03, "all methods": {"on_each_member's_sign": {"agree": 5, "disagree": 0}, "on_each_pair's_order": {"agree": 10, "disagree": 0}}, "RPBE against r²SCAN+rVV10": {"on_each_member's_sign": {"agree": 5, "disagree": 0}, "on_each_pair's_order": {"agree": 10, "disagree": 0}, "mean_difference": -1.35, "mean_absolute_difference_as_percent_of_the_mean_size": 12.5, "mean_absolute_difference_in_changes_between_members_as_percent_of_their_mean_size": 5.9}, "rev-vdW-DF2 against r²SCAN+rVV10": {"on_each_member's_sign": {"agree": 5, "disagree": 0}, "on_each_pair's_order": {"agree": 10, "disagree": 0}, "mean_difference": -0.59, "mean_absolute_difference_as_percent_of_the_mean_size": 5.5, "mean_absolute_difference_in_changes_between_members_as_percent_of_their_mean_size": 13.1}, "HSE06 against r²SCAN+rVV10": {"on_each_member's_sign": {"agree": 5, "disagree": 0}, "on_each_pair's_order": {"agree": 10, "disagree": 0}, "mean_difference": -0.298, "mean_absolute_difference_as_percent_of_the_mean_size": 2.8, "mean_absolute_difference_in_changes_between_members_as_percent_of_their_mean_size": 7.1}}}, {"quantity": "the energy to take off SiO(g), in eV", "methods_and_checks": ["r²SCAN+rVV10. Each value is one local removal from the lowest structure that a search found, with ligands from within 5 Å. What stays behind was only relaxed, so a value is an upper bound, and can jump by several eV between members with the atom that was within reach and how well its hole heals. All the methods share those structures, so their agreement doesn't make such a jump a trend in etching. None has been checked against a measurement. RPBE, rev-vdW-DF2 and HSE06 are single points on the r²SCAN+rVV10 structures and lattice, and of those only rev-vdW-DF2 has dispersion. The cell keeps the untreated lattice, so a modified layer can be strained. Energies have no zero-point, thermal or spin–orbit terms, and none is a barrier."], "members": [{"member": "1.0 per nm², or 1/12 for each (1×1) cell of the unreconstructed face", "note": "Bonds cut: 3 C–Si and 2 Si–O. It had 1 of its 1 ligand already. With the rest in its lowest known form it would be 8.32 eV in r²SCAN+rVV10.", "r²SCAN+rVV10": 9.15, "RPBE": 6.95, "rev-vdW-DF2": 7.94, "HSE06": 8.76}, {"member": "2.0 per nm², or 1/6 for each (1×1) cell of the unreconstructed face", "note": "Bonds cut: 3 C–Si, 1 Si–O and 1 C–O. It had 1 of its 1 ligand already.", "r²SCAN+rVV10": 4.98, "RPBE": 3.44, "rev-vdW-DF2": 4.27, "HSE06": 4.73}, {"member": "12.2 per nm², or 1 for each (1×1) cell of the unreconstructed face", "note": "Bonds cut: 3 C–Si and 1 Si–O. It had 1 of its 1 ligand already.", "r²SCAN+rVV10": 11.42, "RPBE": 9.74, "rev-vdW-DF2": 10.85, "HSE06": 11.33}, {"member": "24.4 per nm², or 2 for each (1×1) cell of the unreconstructed face", "note": "Bonds cut: 4 Si–O. It had 1 of its 1 ligand already. Its own record lists a doubt.", "r²SCAN+rVV10": 8.56, "RPBE": 6.5, "rev-vdW-DF2": 7.45, "HSE06": 8.89}], "agreement": {"margin": 0.03, "all methods": {"on_each_member's_sign": {"agree": 4, "disagree": 0}, "on_each_pair's_order": {"agree": 5, "disagree": 1}}, "RPBE against r²SCAN+rVV10": {"on_each_member's_sign": {"agree": 4, "disagree": 0}, "on_each_pair's_order": {"agree": 6, "disagree": 0}, "mean_difference": -1.87, "mean_absolute_difference_as_percent_of_the_mean_size": 21.9, "mean_absolute_difference_in_changes_between_members_as_percent_of_their_mean_size": 11.9}, "rev-vdW-DF2 against r²SCAN+rVV10": {"on_each_member's_sign": {"agree": 4, "disagree": 0}, "on_each_pair's_order": {"agree": 6, "disagree": 0}, "mean_difference": -0.9, "mean_absolute_difference_as_percent_of_the_mean_size": 10.6, "mean_absolute_difference_in_changes_between_members_as_percent_of_their_mean_size": 11.7}, "HSE06 against r²SCAN+rVV10": {"on_each_member's_sign": {"agree": 4, "disagree": 0}, "on_each_pair's_order": {"agree": 5, "disagree": 1}, "mean_difference": -0.1, "mean_absolute_difference_as_percent_of_the_mean_size": 3.1, "mean_absolute_difference_in_changes_between_members_as_percent_of_their_mean_size": 11.7}}}, {"quantity": "the energy to take off CO₂(g), in eV", "methods_and_checks": ["r²SCAN+rVV10. Each value is one local removal from the lowest structure that a search found, with ligands from within 5 Å. What stays behind was only relaxed, so a value is an upper bound, and can jump by several eV between members with the atom that was within reach and how well its hole heals. All the methods share those structures, so their agreement doesn't make such a jump a trend in etching. None has been checked against a measurement. RPBE, rev-vdW-DF2 and HSE06 are single points on the r²SCAN+rVV10 structures and lattice, and of those only rev-vdW-DF2 has dispersion. The cell keeps the untreated lattice, so a modified layer can be strained. Energies have no zero-point, thermal or spin–orbit terms, and none is a barrier."], "members": [{"member": "2.0 per nm², or 1/6 for each (1×1) cell of the unreconstructed face", "note": "Bonds cut: 1 C–C, 2 C–H and 4 Si–O. It had 1 of its 2 ligands, and took 1 from other atoms. With the rest in its lowest known form it would be 5.17 eV in r²SCAN+rVV10.", "r²SCAN+rVV10": 6.24, "RPBE": 4.64, "rev-vdW-DF2": 5.82, "HSE06": 5.88}, {"member": "6.1 per nm², or 1/2 for each (1×1) cell of the unreconstructed face", "note": "Bonds cut: 1 C–O and 1 O–H. It had 2 of its 2 ligands already. Its own record lists a doubt.", "r²SCAN+rVV10": -0.2, "RPBE": -0.87, "rev-vdW-DF2": -0.29, "HSE06": -0.41}, {"member": "12.2 per nm², or 1 for each (1×1) cell of the unreconstructed face", "note": "Bonds cut: 4 Si–O, 3 C–Si and 1 C–H. It had none of its 2 ligands, and took 2 from other atoms.", "r²SCAN+rVV10": 9.37, "RPBE": 7.11, "rev-vdW-DF2": 8.29, "HSE06": 8.74}, {"member": "24.4 per nm², or 2 for each (1×1) cell of the unreconstructed face", "note": "Bonds cut: 1 C–C and 2 Si–O. It had 1 of its 2 ligands, and took 1 from other atoms.", "r²SCAN+rVV10": 5.25, "RPBE": 4.24, "rev-vdW-DF2": 4.7, "HSE06": 5.06}], "agreement": {"margin": 0.03, "all methods": {"on_each_member's_sign": {"agree": 4, "disagree": 0}, "on_each_pair's_order": {"agree": 6, "disagree": 0}}, "RPBE against r²SCAN+rVV10": {"on_each_member's_sign": {"agree": 4, "disagree": 0}, "on_each_pair's_order": {"agree": 6, "disagree": 0}, "mean_difference": -1.38, "mean_absolute_difference_as_percent_of_the_mean_size": 26.3, "mean_absolute_difference_in_changes_between_members_as_percent_of_their_mean_size": 18.0}, "rev-vdW-DF2 against r²SCAN+rVV10": {"on_each_member's_sign": {"agree": 4, "disagree": 0}, "on_each_pair's_order": {"agree": 6, "disagree": 0}, "mean_difference": -0.535, "mean_absolute_difference_as_percent_of_the_mean_size": 10.2, "mean_absolute_difference_in_changes_between_members_as_percent_of_their_mean_size": 10.4}, "HSE06 against r²SCAN+rVV10": {"on_each_member's_sign": {"agree": 4, "disagree": 0}, "on_each_pair's_order": {"agree": 6, "disagree": 0}, "mean_difference": -0.347, "mean_absolute_difference_as_percent_of_the_mean_size": 6.6, "mean_absolute_difference_in_changes_between_members_as_percent_of_their_mean_size": 4.9}}}]}